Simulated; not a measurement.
{"formula": "Li2NpSe3", "space_group": "Cmmm", "property": "effective masses", "method": {"name": "r²SCAN without spin–orbit coupling or phonons, as the bare bands' conductivity masses, averaged over each edge's carriers at 300 K", "program": "The DFT code and BoltzTraP2 26.3.1", "known_error": "We have no test on magnets or on bands as narrow as its electrons', whose masses depend strongly on the functional, and whose real carriers often hop as small polarons."}, "notes": ["A carrier's mass is the harmonic mean over directions.", "The distance to the next band is the least at one k-point, among the states within 0.1 eV of the edge.", "The masses are averaged over magnetic domains.", "The moments are held in their order, which a real crystal may have lost at 300 K. Another order, even of nearly the same energy, can halve or double a heavy mass.", "Values are capped at 50 mₑ. A heavier mass is only rough, and the interpolation's noise can make it far too light.", "In reality an actinide's 5f bands are much changed by spin–orbit coupling and by correlation, which are left out, so the figures for any edge that is made of them are only a rough guide.", "The remaining notes are on the crystal's structure and ground state.", "A partly filled 5f shell has several states in r²SCAN, and a calculation can end in one that is up to 0.1 eV per atom above the lowest, with another gap and another ranking of the magnetic orders.", "The ground state's moments on neptunium are the spins alone, without the orbital moments that spin–orbit coupling brings. The real moments on neptunium, and their order, may be quite different, or they may vanish.", "r²SCAN puts the filled 5f levels of neptunium too high and the empty ones too low, so the real gap may be much wider than r²SCAN's.", "r²SCAN can choose the wrong magnetic order, or give one to a crystal that really has none."], "caution": "Some of these results are doubtful; see the notes after them.", "structure": {"cell": {"a": 5.666, "b": 12.508, "c": 4.189}, "sites": [["Li", "4i", 0, 0.1388, 0], ["Np", "2c", 0.5, 0, 0.5], ["Se", "2d", 0, 0, 0.5], ["Se", "4i", 0, 0.3502, 0]], "relaxed_in": "r²SCAN", "starting_structure": "a calculated one, made by putting other elements into a structure from the Materials Project or the Crystallography Open Database and relaxing it with the learned potential PET-OMat"}, "values": {"electron_mass_mₑ": 6.3, "electron_masses_by_direction_mₑ": {"along a": 4.2, "along c": 4.2, "along b": "over 50"}, "electron_density_of_states_mass_mₑ": 9.2, "effective_density_of_conduction_states_at_300_K_per_cm3": 7e+20, "distance_to_the_next_conduction_band_of_its_spin_eV": 0.01, "hole_mass_mₑ": 1.6, "hole_masses_by_direction_mₑ": {"along b": 1.2, "along c": 1.3, "along a": 3.5}, "hole_density_of_states_mass_mₑ": 2.1, "effective_density_of_valence_states_at_300_K_per_cm3": 7.5e+19, "distance_to_the_next_valence_band_of_its_spin_eV": 0.26}, "ground_state": {"method": "r²SCAN", "program": "dft", "energy_above_hull_meV_per_atom": 14, "magnetic_order": "antiferromagnetic"}, "notes_on_the_results": {"notes": ["Electrons: 4.17 mₑ along a, 4.25 along c and 260 along b, with a harmonic mean of 6.27. Their density-of-states mass, with all bands and valleys, is 9.18 mₑ. At the edge's own wavevector, the next band of its spin lies 0.15 eV higher. Among the states within 0.1 eV of the edge, that vertical distance falls to about 0.01 eV.", "The gap of these bands, 0.70 eV, is well under HSE06's, 1.69, so their edges may be other states than the real ones, or have other shapes.", "The magnetic cell is twice as large as the crystal's primitive cell. That folds the bands, so the next band can be the same one, brought from another wavevector.", "The remaining notes are on the crystal's structure and ground state.", "The crystal lies 14 meV per atom above another structure of this formula, one from Alexandria in space group Fddd."]}, "run_times": {"this_property": ["r²SCAN single point with band energies, 5 runs (12 atoms, 140 k-points, spin-polarised): from 53 s (bands at 52 k-points) to 2.0 min (bands at 320 k-points) on 16 vCPUs, summing to 6.6 min.", "BoltzTraP2, band interpolation and Boltzmann transport (12 atoms, 10 bands, 517 irreducible k-points): 7 s on 4 vCPUs (AMD EPYC).", "Together these used 1.8 vCPU-hours."]}}